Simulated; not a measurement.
{"formula": "Sr3Fe2SnO9", "space_group": "P-3m1", "property": "Bader charges", "method": {"name": "r²SCAN+U (U = 2.5 eV on Fe), with Bader's analysis of the density", "program": "our DFT code", "known_error": "In our tests on over 100 crystals, our DFT code's and VASP's mean charges of an element differed by 0.01 e in the median, and by about 0.3 e at most, in perchlorates, where our DFT code's match a calculation with all the electrons."}, "notes": ["Sites are numbered by element in the order of the structure's list, and are given only where an element's atoms differ by 0.05 e or more.", "A Bader charge is not an oxidation state: in a salt it's usually smaller, and in an alloy it also counts how the atoms share the space.", "Our own script averages the atoms' charges, and gives any maximum of the density on a bond between two like atoms of a non-metal or metalloid to those atoms.", "Electrons between the atoms, as in an electride, count as an atom's unless the density has a maximum there.", "The values leave out spin–orbit coupling.", "The remaining notes are on the crystal's structure and ground state.", "r²SCAN+U can choose the wrong magnetic order, or give one to a crystal that really has none."], "caution": "The crystal's structure or ground state is in some doubt; see the notes after the results.", "values": {"mean_charges_e": {"Sr": 1.64, "Fe": 1.98, "Sn": 2.58, "O": -1.27}, "charges_of_unlike_sites_e": {"O1": -1.19, "O2": -1.31}, "mean_basin_volumes_Å3": {"Sr": 15.6, "Fe": 6.7, "Sn": 9.1, "O": 12.4}}, "structure": {"cell": {"a": 5.551, "c": 6.795}, "sites": [["Sr", "1a", 0, 0, 0], ["Sr", "2d", "1/3", "2/3", 0.3262], ["Fe", "2d", "1/3", "2/3", 0.837], ["Sn", "1b", 0, 0, 0.5], ["O", "3e", 0.5, 0, 0], ["O", "6i", 0.1706, 0.8294, 0.6744]], "relaxed_in": "r²SCAN+U (U = 2.5 eV on Fe)", "starting_structure": "a calculated one from the Alexandria database"}, "ground_state": {"method": "r²SCAN+U", "program": "our DFT code", "energy_above_hull_meV_per_atom": 38, "magnetic_order": "ferromagnetic"}, "notes_on_the_results": {"notes": ["The remaining notes are on the crystal's structure and ground state.", "The Fe ions lie on a symmetry axis and, by a rough count from the net moment, may have their d level partly filled, and no run started from a Jahn–Teller distortion that alternates from ion to ion. So r²SCAN+U could have missed a gap that needs such a distortion, or an order of the orbitals or charges.", "The crystal comes out as a metal with its U, which suits insulators: a U favours moments, and an order of charges or orbitals that would open a gap can be missed."]}, "run_times": {"this_property": ["Our DFT code, r²SCAN+U single point with Bader charges (15 atoms, 486 k-points, spin-polarised): 24 s on 16 vCPUs (AMD EPYC)."]}}